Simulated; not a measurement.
{"material": "amorphous In₈₄Si₁₆ oxide", "family": "amorphous oxide semiconductors", "design": {"base": "In", "second": "Si", "second_percent": 16, "third": null, "third_percent": 0, "fourth": null, "fourth_percent": 0}, "nominal_atomic_percent": {"In": 32.56, "O": 61.24, "Si": 6.2}, "method": "One cell of this glass, which learned potentials quenched from the melt and DFT then relaxed. One cell's values scatter about the glass's. Springs kept the hot anions from pairing. So fast a quench leaves more disorder than a real glass has, and the composition may really crystallise or unmix. VASP then calculated the cells in r²SCAN+rVV10 at one k-point, without spin. A cell counts as relaxed if no force is over 0.15 eV/Å. A learned potential proposes how the ions follow a strain or a field, and directions in which it slides are pinned. That can leave one cell's modulus a fifth too high. The moduli are Voigt's averages, an upper bound. Neighbours are counted within 1.32 times the cation's usual distance to its three nearest anions, and their means are over the cations. The mean bond length averages each kind of bond's median. The formation energy is from the elements' crystals and molecules, whose runs had their own cutoff and k-meshes, with no correction. The electrons' responses are plain r²SCAN's. The spectrum is of independent electrons on a finer mesh, with the empty bands raised by HSE06's shift. Tauc's line is fitted where α is 30,000 to 200,000 per cm, and no gap is given where it ends well below the cells' lowest transitions. The index is at 633 nm, from ε∞ in a finite field, with that spectrum's dispersion.", "check_against_measurements": {"summary": "Against measurements on dense films and bulk glasses of oxides and oxynitrides, this method's mean error, and its root-mean-square error in a change, were: density 1% low and 5% (45 cases); Young's modulus 18% low and 21% (29 cases); index 1% high and 3% (34 cases); dielectric constant κ 3% low and 37% (76 cases); Tauc gap 13% low and 23% (31 cases, and 1 with no value). Over amorphous materials of all sorts, they were 1% high and 2% for 50 bond lengths, and 1% high and 13% for 53 coordination numbers. No formation energy or thermal conductivity was compared.", "properties": {"density": {"bar": "met", "least_change_taken_as_resolved": "12%"}, "Young's modulus": {"bar": "missed, with an error in a change of 21% (23% among films), against a bar of 11% and 64% for predicting no change", "least_change_taken_as_resolved": "26%"}, "refractive index": {"bar": "missed, with an error in a change of 4.1% among films, against a bar of 3.5% and 19% for predicting no change", "least_change_taken_as_resolved": "7%"}, "dielectric constant κ": {"bar": "missed, with an error in a change of 37% (45% among films), against a bar of 15% and 90% for predicting no change", "least_change_taken_as_resolved": "57%"}, "mean bond length": {"bar": "missed, with an error in a change of 2.7% among films, against a bar of 2% and 22% for predicting no change", "least_change_taken_as_resolved": "4%"}, "mean coordination number": {"bar": "missed, with an error in a change of 13% (15% among films), against a bar of 10% and 69% for predicting no change", "least_change_taken_as_resolved": "17%"}}}, "atoms_in_the_cell": {"In": 32, "O": 60, "Si": 6}, "density_g_per_cm3": 6.288, "youngs_modulus_gpa": 101.483, "mean_coordination": 5.368, "mean_bond_length_angstrom": 2.103, "formation_energy_ev_per_atom": -1.984, "bulk_modulus_gpa": 94.112, "shear_modulus_gpa": 38.432, "failures": [], "structure_from_the_learned_potential": {"cubic_cell_side_angstrom": 10.866, "positions_angstrom": {"In": [[4.652, 3.381, 5.921], [4.025, 0.729, 3.402], [6.077, 4.208, 3.081], [5.822, 0.009, 6.299], [8.319, 5.706, 0.856], [6.852, 7.912, 10.364], [5.481, 2.65, 9.28], [8.25, 0.104, 9.019], [2.148, 1.631, 6.011], [0.848, 10.754, 2.767], [5.917, 8.457, 3.047], [4.403, 5.868, 0.856], [9.135, 5.072, 8.689], [9.277, 9.241, 1.134], [2.492, 1.752, 10.86], [1.279, 10.075, 8.771], [3.734, 6.279, 4.257], [2.712, 7.415, 9.15], [10.091, 10.584, 6.245], [0.525, 7.033, 6.146], [1.881, 7.652, 2.235], [4.759, 10.28, 9.891], [2.116, 3.592, 2.745], [2.668, 9.216, 5.503], [5.519, 5.614, 8.713], [7.741, 0.391, 3.913], [9.221, 8.12, 4.002], [9.063, 2.108, 0.798], [0.999, 5.289, 0.127], [7.571, 5.898, 5.573], [7.85, 2.466, 6.549], [9.94, 5.126, 3.284]], "O": [[3.91, 1.299, 9.457], [9.374, 7.0, 2.183], [8.932, 8.19, 10.157], [0.837, 1.256, 9.51], [0.465, 3.387, 7.826], [0.621, 8.231, 9.588], [2.933, 3.231, 7.236], [9.601, 1.405, 7.701], [6.515, 6.93, 7.108], [1.879, 8.357, 7.249], [4.072, 6.755, 7.623], [9.737, 6.318, 5.024], [4.153, 7.499, 2.482], [5.072, 0.222, 1.03], [6.744, 2.166, 10.851], [4.926, 7.26, 10.118], [2.617, 9.943, 3.543], [9.795, 9.612, 8.199], [1.62, 5.27, 6.264], [6.365, 5.67, 1.627], [1.193, 0.121, 6.96], [9.88, 6.943, 7.834], [6.148, 1.985, 5.372], [8.445, 4.395, 6.92], [7.246, 7.728, 4.457], [4.55, 7.975, 5.333], [9.11, 3.973, 1.651], [1.966, 7.351, 4.39], [2.935, 9.467, 9.825], [7.404, 5.838, 9.73], [5.14, 9.279, 7.472], [7.548, 1.124, 2.032], [0.316, 3.523, 4.017], [8.959, 2.047, 4.666], [4.625, 4.378, 10.172], [7.877, 4.585, 4.011], [0.479, 0.997, 4.692], [10.412, 1.566, 2.402], [7.988, 10.702, 5.929], [9.284, 0.199, 10.812], [10.016, 5.738, 10.395], [5.774, 10.405, 3.937], [3.201, 2.597, 4.447], [6.68, 9.807, 9.615], [0.547, 9.12, 1.582], [5.805, 3.835, 7.611], [1.764, 3.494, 0.657], [2.394, 1.328, 2.047], [5.309, 5.089, 4.959], [5.302, 2.365, 2.385], [1.901, 5.315, 8.917], [9.598, 2.997, 9.727], [6.746, 1.245, 8.015], [3.755, 0.252, 5.738], [1.008, 5.567, 2.324], [3.845, 4.793, 2.677], [9.278, 10.019, 3.13], [2.486, 6.744, 0.347], [10.741, 8.907, 5.257], [7.19, 8.646, 1.412]], "Si": [[10.009, 8.121, 8.945], [5.125, 7.774, 6.859], [10.617, 2.224, 8.73], [1.78, 4.392, 7.588], [6.125, 1.425, 1.307], [10.391, 2.12, 3.939]]}}, "structure_relaxed_by_dft": {"cubic_cell_side_angstrom": 10.825, "positions_angstrom": {"In": [[4.659, 3.367, 5.872], [4.013, 0.726, 3.384], [6.063, 4.186, 3.078], [5.796, 10.805, 6.274], [8.289, 5.74, 0.873], [6.802, 7.892, 10.31], [5.446, 2.625, 9.203], [8.219, 0.099, 8.97], [2.15, 1.639, 6.018], [0.856, 10.728, 2.727], [5.87, 8.399, 3.041], [4.372, 5.839, 0.865], [9.104, 5.067, 8.681], [9.235, 9.211, 1.139], [2.502, 1.737, 10.803], [1.267, 10.031, 8.744], [3.674, 6.232, 4.283], [2.687, 7.378, 9.131], [10.042, 10.559, 6.212], [0.535, 6.994, 6.132], [1.859, 7.627, 2.227], [4.719, 10.216, 9.783], [2.104, 3.571, 2.744], [2.613, 9.203, 5.485], [5.508, 5.589, 8.674], [7.695, 0.399, 3.908], [9.191, 8.116, 4.022], [9.033, 2.125, 0.788], [0.969, 5.256, 0.146], [7.537, 5.88, 5.575], [7.795, 2.518, 6.53], [9.904, 5.103, 3.302]], "O": [[3.875, 1.28, 9.36], [9.369, 7.001, 2.202], [8.873, 8.183, 10.115], [0.833, 1.254, 9.476], [0.525, 3.303, 7.694], [0.614, 8.178, 9.576], [3.001, 3.225, 7.238], [9.546, 1.406, 7.665], [6.488, 6.955, 7.105], [1.875, 8.316, 7.247], [4.032, 6.686, 7.582], [9.696, 6.301, 5.029], [4.106, 7.448, 2.482], [5.048, 0.218, 0.975], [6.73, 2.155, 10.771], [4.873, 7.239, 10.07], [2.61, 9.898, 3.514], [9.775, 9.579, 8.169], [1.69, 5.243, 6.204], [6.341, 5.669, 1.644], [1.191, 0.128, 6.944], [9.836, 6.917, 7.795], [6.15, 1.966, 5.3], [8.467, 4.41, 6.892], [7.217, 7.656, 4.42], [4.516, 7.961, 5.312], [9.084, 3.99, 1.636], [1.927, 7.325, 4.382], [2.886, 9.435, 9.852], [7.366, 5.824, 9.703], [5.023, 9.25, 7.483], [7.519, 1.144, 2.025], [0.32, 3.519, 4.06], [8.959, 1.975, 4.728], [4.605, 4.344, 10.124], [7.858, 4.502, 4.048], [0.522, 0.983, 4.667], [10.376, 1.597, 2.402], [7.928, 10.529, 5.897], [9.245, 0.216, 10.771], [9.974, 5.784, 10.367], [5.739, 10.355, 3.904], [3.186, 2.598, 4.438], [6.65, 9.769, 9.541], [0.538, 9.093, 1.553], [5.851, 3.824, 7.548], [1.768, 3.474, 0.65], [2.397, 1.326, 2.032], [5.308, 5.103, 4.957], [5.267, 2.356, 2.349], [1.841, 5.279, 8.872], [9.617, 3.04, 9.667], [6.703, 1.232, 7.953], [3.748, 0.262, 5.721], [1.009, 5.529, 2.343], [3.84, 4.757, 2.687], [9.25, 10.004, 3.128], [2.462, 6.702, 0.351], [10.743, 8.893, 5.242], [7.151, 8.603, 1.406]], "Si": [[9.969, 8.086, 8.92], [5.066, 7.747, 6.845], [10.597, 2.217, 8.665], [1.814, 4.361, 7.536], [6.1, 1.418, 1.273], [10.369, 2.109, 3.955]]}}, "run_times": ["melt and quench on the learned potential PET-MAD-S 1.6 (with VASP's single points, to correct its pressure), 6 runs (98 atoms): 3,823 to 6,139 s each on 16 vCPUs (AMD EPYC).", "r²SCAN+rVV10 relaxation in VASP, 6 runs (98 atoms): 461 to 2,437 s each on 16 vCPUs (AMD EPYC, Intel Xeon).", "r²SCAN response to a field in VASP, 4 runs (98 atoms): 1,211 to 2,234 s each on 16 vCPUs (AMD EPYC, Intel Xeon).", "r²SCAN+rVV10 force constants in VASP, 4 runs (98 atoms): 699 to 1,152 s each on 16 vCPUs (AMD EPYC, Intel Xeon).", "r²SCAN+rVV10 elastic constants in VASP, 6 runs (98 atoms): 1,385 to 2,107 s each on 16 vCPUs (AMD EPYC, Intel Xeon).", "HSE06 levels in VASP, 4 runs (98 atoms): 213 to 322 s each on 16 vCPUs (AMD EPYC).", "r²SCAN optical spectrum in VASP, 4 runs (98 atoms): 1,466 to 1,906 s each on 16 vCPUs (AMD EPYC, Intel Xeon)."]}